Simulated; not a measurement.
{"formula": "GdSnGe", "space_group": "Cmcm", "property": "electric field gradients and quadrupole couplings", "method": {"name": "r²SCAN", "program": "dft", "known_error": "In our tests on 74 crystals, none a known magnet or with a U, 83 quadrupole couplings lay typically 10% from the measured ones, but small ones can be far off, and in four salts with nearly degenerate d orbitals Fe's Mössbauer splittings were mostly 1.6 to 3 times too large."}, "notes": ["The gradients are for atoms at rest. Vzz is the tensor's principal value of largest size. A coupling is the size of eQVzz/h, for the isotope's tabulated quadrupole moment Q (Stone, IAEA, INDC(NDS)-0833, 2021).", "Spin–orbit coupling is left out, which can move the gradients at and beside Gd and Sn. In our tests it moved some heavy elements' by next to nothing, and Bi's in Bi₂Se₃ by over half.", "The gradient at Gd is less sure than the known error says: in our tests on three metals, Gd's was 0.4 to 1.6 times the measured one.", "The gradients are those of the magnetic state, whose order, uneven filling of the orbitals or slight distortion can give a site a gradient or an asymmetry that the structure's symmetry forbids. Where it makes a site's atoms differ, the largest is given. An NQR line leaves out the hyperfine field of that order, which would split it.", "The remaining notes are on the crystal's structure and ground state.", "r²SCAN can choose the wrong magnetic order in a metal."], "caution": "Some of these results are doubtful; see the notes after them.", "values": {"sites": {"Gd": {"Vzz_1e21_V_per_m2": -3.39, "asymmetry": 0.84, "Vzz_axis": "along c", "isotope": "155Gd", "quadrupole_coupling_size_MHz": 104, "highest_NQR_line_MHz": 57.9}, "Sn": {"Vzz_1e21_V_per_m2": -18.8, "asymmetry": 0.18}, "Ge": {"Vzz_1e21_V_per_m2": -10.5, "asymmetry": 0.51, "isotope": "73Ge", "quadrupole_coupling_size_MHz": 50.0, "highest_NQR_line_MHz": 8.15}}}, "structure": {"cell": {"a": 4.272, "b": 16.996, "c": 4.035}, "sites": [["Gd", "4c", 0, 0.0964, 0.25], ["Sn", "4c", 0, 0.7433, 0.25], ["Ge", "4c", 0, 0.4517, 0.25]], "relaxed_in": "r²SCAN", "starting_structure": "a calculated one from the Materials Project"}, "ground_state": {"method": "r²SCAN", "program": "dft", "energy_above_hull_meV_per_atom": 0, "magnetic_order": "antiferromagnetic"}, "notes_on_the_results": {"notes": ["At Sn and Ge, a coarser mesh of k-points may change the gradient by up to a quarter, or by 0.04 × 10²¹ V/m² where it is small.", "Where the asymmetry is near 1, Vzz's sign and axis say little."]}, "run_times": {"this_property": ["r²SCAN single point with electric field gradients, 2 runs (6 atoms, spin-polarised): 1.7 min (1,200 k-points) and 2.7 min (2,720 k-points) on 16 vCPUs (Intel Xeon)."]}}